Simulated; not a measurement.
{"material": "Fm-3m Co₂MnGa(100) on P4/mmm FePt(001)", "family": "joints between two conductors", "design": {"substrate": "FePt", "film": "Co2MnGa", "fit": 1}, "method": "One abrupt interface between two stoichiometric slabs in vacuum, at 0 K, with the film strained to the substrate. Indices are on the axes of each space group's standard setting. Each crystal was relaxed beforehand in r²SCAN+rVV10 in VASP. The learned potential PET-MAD ranked its faces and endings, and with D3 chose the arrangement, and but for magnetic metals and some other magnets set the film's thinning and inner displacements and each slab's far face, which DFT holds as they are. r²SCAN+rVV10 in our DFT code (PAW, 480 eV, dipole correction) relaxed up to 6 Å on each side of the interface, and the same atoms of each slab alone, for up to three pairs of endings. The values are those of the pair with the highest work of separation less the cost of its two cuts, which is the potential's less what the bare slabs gain in DFT.", "check_against_measurements": {"summary": "The works were compared with published values for 30 pairs. The 6 pairs of solid elements, whose values rest on estimated surface energies, were 0.27 J/m² off (root mean square), but the 24 of a metal on a carbide, nitride or boride, mostly measured as liquid drops and then raised by 28% (the median by which the solid metals' calculated surface energies exceed their liquids' measured surface tensions), were 1.3 J/m² too high on average, and their differences hardly beat predicting none (1.15 against 1.26 J/m²). The work functions of 41 faces, nearly all of elements, were 0.31 eV off, and 0.11 eV too low on average. Works between other compounds, and the distance, are unchecked. About a fifth of the library was added after this comparison: most of its magnets, ordered alloys and semimetals, every crystal of over 24 atoms, and those with Pr, Nd or a noble gas.", "properties": {"work of separation": {"bar": "missed, with an error in a change of 1.18 J/m², against a bar of 0.45 and 1.44 for predicting no change", "least_change_taken_as_resolved": "1.45 J/m²"}, "contact potential": {"bar": "missed, with an error in a change of 0.41 eV, against a bar of 0.30 and 0.82 for predicting no change", "least_change_taken_as_resolved": "0.45 eV"}}}, "warnings": ["r²SCAN often makes a magnetic metal's moments too large, as it may Co₂MnGa's.", "Only one relative direction of the two magnets' spins was tried, with their net moments parallel.", "Nothing tests how far the two crystals would react in time, or whether this interface could be grown. Other faces, endings or oxygen contents can give very different values."], "substrate": {"formula": "FePt", "space_group": "P4/mmm", "lattice_lengths_A": [2.727, 2.727, 3.709], "face": "(001)", "cells_in_the_ending": 1, "outer_planes_before_relaxing": "Fe, Pt at 1.9 Å", "on_the_relaxed_bare_face": "each element's outermost atom lies at a depth of 0.0 Å for Fe and 1.8 Å for Pt", "bare_work_function_eV": 4.52}, "film": {"formula": "Co2MnGa", "space_group": "Fm-3m", "lattice_lengths_A": [5.66, 5.66, 5.66], "face": "(100)", "cells_in_the_ending": 1, "outer_planes_before_relaxing": "Co₂, MnGa at 1.4 Å, Co₂ at 2.8 Å", "on_the_relaxed_bare_face": "each element's outermost atom lies at a depth of 0.0 Å for Co, 1.6 Å for Ga and 1.6 Å for Mn", "note": "The lattice lengths are the unstrained crystal's, and the bare levels the strained film's.", "bare_work_function_eV": 4.37}, "fit": "1 cell of Co₂MnGa(100) on 2 of FePt(001), with [01-1] along [110], in 14.9 Å² and 36 atoms; the film is strained by −3.6% and −3.6% in the plane and +4.0% along its normal", "values": {"work_of_separation_J_per_m2": 6.45, "shortest_distance_across_A": 2.38, "contact_potential_eV": -0.16}, "standard_errors": {}, "definitions": {"work_of_separation_J_per_m2": "The energy to part the interface into two relaxed slabs, with the film still strained.", "shortest_distance_across_A": "The shortest distance between an atom of the substrate and one of the film.", "contact_potential_eV": "The film's work function less the substrate's, on the bare faces that join."}, "search": ["the learned potential PET-MAD, with D3's dispersion, relaxed 32 placings of 4 pairs of endings, and has a work of separation of 6.73 J/m² for this one", "FePt ends, before relaxing and in one cell of its face, in Fe, Pt at 1.9 Å", "Co₂MnGa ends, before relaxing and in one cell of its face, in Co₂, MnGa at 1.4 Å, Co₂ at 2.8 Å", "the potential has no spin, and was given Cr in place of Fe, Ni in place of Co and Cr in place of Mn", "in the search, ferromagnetic FePt kept its bulk's structure throughout", "in the search, magnetic Co₂MnGa kept its bulk's structure throughout"], "other_endings": ["in the same DFT with Co₂MnGa ending in MnGa, Co₂ at 1.4 Å, MnGa at 2.8 Å, which ranks 2.42 J/m² behind: contact potential −0.66 eV and work of separation 4.18 J/m², with a bare work function of 3.86 eV for Co₂MnGa and Ga–Fe nearest across (its joined cell's furthest atom, of Ga, moved 0.07 Å)"], "bonding": "shortest distance across 2.38 Å (Co–Fe, the film's atom first); contacts within 1.17 times their covalent radii and 0.7 Å of both atoms' shortest: Co–Fe 53.8 per nm² at 2.38–2.39 Å, Mn–Fe 6.7 per nm² at 3.02 Å", "magnetism": ["bulk Co₂MnGa is ferromagnetic, with 0.8 µB on Co and 3.0 µB on Mn and 4.4 µB for each formula unit, which came lowest from 10 collinear starts in VASP's r²SCAN before it was relaxed, by 36 meV for each magnetic atom; longer and non-collinear orders weren't tried, and the real crystal's may differ", "in our DFT code's spheres, which differ from VASP's, its magnetic atoms nearest the interface have 1.7 µB on Co, against 1.9 µB on Co at the bare face; inside the slab they have 2.9 µB on Mn and 0.9 µB on Co", "with spins started as in the bulk, the joined cell has 53.4 µB, and its parts 53.9"], "moments_of_the_structures_atoms_bohr_magnetons": [0.29, 3.35, 0.39, 3.27, 0.39, 3.28, 0.39, 3.09, 0.29, 3.35, 0.39, 3.28, 0.39, 3.29, 0.39, 3.11, 3.61, -0.07, 1.14, 1.14, 2.86, -0.07, 0.92, 0.92, 2.86, -0.07, 0.9, 0.9, 2.88, -0.07, 1.02, 1.02, 3.11, -0.08, 1.67, 1.67], "structure": {"cell_A": [[2.727, 2.727, 0.0], [-2.727, 2.727, 0.0], [0.0, 0.0, 40.96]], "symbols": "Pt Fe Pt Fe Pt Fe Pt Fe Pt Fe Pt Fe Pt Fe Pt Fe Mn Ga Co Co Mn Ga Co Co Mn Ga Co Co Mn Ga Co Co Mn Ga Co Co", "substrate_atoms": 16, "positions_from_the_learned_potential_A": [[1.36, 1.36, 6.59], [0.0, 0.0, 8.44], [1.36, 1.36, 10.3], [0.0, 0.0, 12.15], [1.36, 1.36, 14.01], [0.0, 0.0, 15.86], [1.36, 1.36, 17.71], [0.0, 0.0, 19.57], [-1.36, 1.36, 6.59], [0.0, 2.73, 8.44], [-1.36, 1.36, 10.3], [0.0, 2.73, 12.15], [-1.36, 1.36, 14.01], [0.0, 2.73, 15.86], [-1.36, 1.36, 17.71], [0.0, 2.73, 19.57], [0.01, 2.73, 34.37], [-2.72, 2.73, 34.37], [-1.36, 4.09, 32.9], [-1.36, 1.36, 32.9], [-2.72, 2.73, 31.43], [0.01, 2.73, 31.43], [-1.36, 1.36, 29.96], [-1.36, 4.09, 29.96], [0.01, 2.73, 28.49], [-2.72, 2.73, 28.49], [-1.36, 4.09, 27.02], [-1.36, 1.36, 27.02], [-2.72, 2.73, 25.54], [0.01, 2.73, 25.54], [-1.36, 1.36, 24.07], [-1.36, 4.09, 24.07], [0.01, 2.73, 22.6], [-2.72, 2.73, 22.6], [-1.36, 4.09, 21.13], [-1.36, 1.36, 21.13]], "relaxed_positions_A": [[1.36, 1.36, 6.59], [0.0, 0.0, 8.44], [1.36, 1.36, 10.3], [0.0, 0.0, 12.15], [1.36, 1.36, 14.01], [-0.0, -0.0, 15.86], [1.36, 1.36, 17.73], [-0.0, -0.0, 19.54], [-1.36, 1.36, 6.59], [0.0, 2.73, 8.44], [-1.36, 1.36, 10.3], [0.0, 2.73, 12.15], [-1.36, 1.36, 14.01], [0.01, 2.73, 15.85], [-1.36, 1.36, 17.73], [0.0, 2.73, 19.53], [0.0, 2.73, 34.36], [-2.72, 2.73, 34.36], [-1.36, 4.09, 32.89], [-1.36, 1.36, 32.89], [-2.72, 2.73, 31.41], [0.0, 2.73, 31.41], [-1.36, 1.36, 29.94], [-1.36, 4.09, 29.94], [0.0, 2.73, 28.47], [-2.72, 2.73, 28.47], [-1.36, 4.09, 27.0], [-1.36, 1.36, 27.0], [-2.72, 2.73, 25.51], [0.0, 2.73, 25.52], [-1.36, 1.36, 24.03], [-1.36, 4.09, 24.03], [0.0, 2.73, 22.55], [-2.73, 2.73, 22.54], [-1.36, 4.09, 20.95], [-1.36, 1.37, 20.95]], "largest_force_eV_per_A": 0.076}, "run_times": ["structure search with the learned potential PET-MAD and D3 (36 atoms): 82 s on 16 vCPUs (AMD EPYC).", "r²SCAN+rVV10 relaxation of a slab in our DFT code, 5 runs (16 to 36 atoms): 24 to 260 s each on 16 vCPUs (AMD EPYC, Intel Xeon).", "r²SCAN+rVV10 single point of a slab in our DFT code, 5 runs (16 to 36 atoms): 22 to 227 s each on 16 vCPUs (AMD EPYC, Intel Xeon)."]}